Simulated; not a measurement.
{"formula": "La2Ir3PtGe4", "space_group": "P-4m2", "property": "optical response and colour of a metal", "method": {"name": "r²SCAN", "program": "dft", "known_error": "In our tests on 21 metals, its reflectance near 633 nm missed the measured one by 4 percentage points in the median, but by 19 to 28 in copper, TiN and AuAl₂, and in an earlier test by 38 in VN."}, "notes": ["The spectrum is that of independent particles, without local fields or spin–orbit coupling. The free electrons' damping isn't calculated, but taken as 0.1 eV. The transitions between bands are smeared by 0.1 eV, and their lifetimes, which would smooth peaks and dips, are left out.", "A reflectance is a flat surface's at normal incidence, and the colour is that of its mirror reflection in daylight. They and ε are means over polarisations. The film is free-standing and has that mean ε, and the sunlight is AM1.5G. The sphere is far smaller than the wavelength, and a value for a range is a mean over photon energy.", "r²SCAN misplaces the f levels of La, so the transitions from or to them are unreliable.", "The lowest plasmon is taken as the first energy at which ε₁ rises through zero with an ε₂ under 2, or under 5 if that zero is sharp. The strongest peak of energy loss can lie far higher. Over 8 eV ε₁ often grazes zero, so the plasmon can be many eV wide, and another zero could have counted. Its energy hasn't been tested against measurement."], "structure": {"cell": {"a": 4.29, "c": 10.252}, "sites": [["La", "2g", 0, 0.5, 0.2597], ["Ir", "1a", 0, 0, 0], ["Ir", "2g", 0, 0.5, 0.6258], ["Pt", "1b", 0.5, 0.5, 0], ["Ge", "1c", 0.5, 0.5, 0.5], ["Ge", "1d", 0, 0, 0.5], ["Ge", "2g", 0, 0.5, 0.8648]], "relaxed_in": "r²SCAN", "starting_structure": "a calculated one from the Alexandria database"}, "values": {"unscreened_plasma_energy_of_free_electrons_eV": 3.81, "least_unscreened_plasma_energy_over_polarisations_eV": 1.71, "polarisation_of_plasmon_and_onset": "across c", "lowest_plasmon_eV": 16.1, "interband_onset_eV": null, "reflectance_percent": {"450 nm": 40, "550 nm": 45, "633 nm": 50, "650 nm": 52}, "permittivity_at_633_nm": {"ε1": -2.4, "ε2": 12}, "interband_ε2": {"0.5 eV": 44, "0.75 eV": 39, "1 eV": 41, "1.25 eV": 37, "1.5 eV": 25, "2 eV": 12, "3 eV": 12, "5 eV": 9.4}, "plasmonic_quality_−ε1/ε2_at_633_nm": 0.19, "colour_CIELAB": {"L*": 73, "a*": 3, "b*": 6, "C*": 7}, "sunlight_absorbed_by_an_opaque_piece_percent": 44, "daylight_through_a_10_nm_film_percent": 36, "width_of_hyperbolic_range_eV": 0.0, "absorption_of_a_small_sphere_in_water_um2_per_um3": {"400 to 700 nm": 19, "700 to 1350 nm": 5.4}, "mean_interband_ε2_from_800_to_2500_nm": 37}, "ground_state": {"method": "r²SCAN", "program": "dft", "energy_above_hull_meV_per_atom": 42, "magnetic_order": "none"}, "notes_on_the_results": {"notes": ["The free electrons' plasma energy is 3.81 eV (4.5 across c and 1.7 along c). The plasmon is given for light polarised across c, where the crystal conducts best. That polarisation's ε₁ first rises through zero at 1.03 eV, but with an ε₂ of 30 that is too damped to count as a plasmon. The lowest zero that is sharp, or has little loss, is the plasmon at 16.10 eV.", "For light polarised across c, the ε₂ of the transitions between bands is already over 1 at 0.3 eV, the lowest energy that is looked at, so no onset is given. A clear window, in which it stays under 1 just above the plasmon, is looked for only where the plasmon lies under 5 eV.", "At 633 nm, by axis, ε is −0.97 + 11i across c and −5.2 + 14i along c. Depending on the polarisation, it reflects 46% across c and 57% along c, a contrast of 11 points.", "The absorption of a small sphere of it in water has no strong, clear peak between 0.5 and 5 eV, but rises to 44 μm² per μm³ by 5 eV. The sphere's plasmon needs ε₁ near −3.5 and a small ε₂.", "From 0.3 eV, the lowest energy that is looked at, to 0.99 eV, ε₁ is negative for one polarisation and positive for another, and that is the widest of several such stretches. But to count as hyperbolic it has to be larger in size than ε₂ in both, and no such range is 0.05 eV wide. Within that stretch it comes nearest at 0.64 eV, where ε is −32 + 36i across c and 44 + 51i along c."]}, "run_times": {"this_property": ["r²SCAN single point with independent-particle optics (10 atoms, 294 k-points, 147-point k-mesh for the optics, 176 bands, k·p interpolation between the k-points): 1.9 min on 4 vCPUs (AMD EPYC)."]}}